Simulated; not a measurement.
{"material": "amorphous Ga₁O₁.₀₉N₀.₂₇ on Ge", "family": "amorphous insulators on silicon, germanium and other cubic channels", "design": {"channel": "Ge", "host": "Ga", "guest": null, "share": 0.4, "nitrogen": 0.2}, "what": "one periodic stack of amorphous Ga₁O₁.₀₉N₀.₂₇ and Ge(001), with two interfaces", "formula": "Ga67Ge88N21O85", "method": "A stack is periodic, with two abrupt interfaces on Ge(001), and has no native oxide, interlayer, hydrogen or fixed charge. The insulator has just enough extra anions to take the electrons of the faces' cut bonds. The insulator was melted and quenched between the faces by the learned potential PET-MAD, with every mass set to 25 u, under restraints that keep the channel whole, its back bonds free of anions, the anions apart and the film unpolarised. Then r²SCAN relaxed it for up to about eight steps at one k-point, with the channel's inner planes held, and lined up the two sides by the potentials at their atoms. The insulator's edges are medians over 6 cells of the glass alone, which PET-MAD quenched and r²SCAN relaxed. They are from PBE0 with 1/ε∞ of exact exchange, in one snapshot of PET-MAD's zero-point and 300 K vibrations. The channel's edges are HSE06's at r²SCAN's lattice, with the valence edge raised as spin–orbit coupling raises r²SCAN's. The code is our DFT code, but for the channel's lattice and spin–orbit shift and the glass's ε∞, which are VASP's.", "check_against_measurements": {"summary": "This method failed its check, against internal photoemission from one group on 12 channels and photoemission from seven groups on silicon. Between channels, a change in the insulator's conduction edge over the channel's valence edge was 0.68 eV off (root mean square), where 0.5 was allowed and predicting no change gives 0.70. A change of insulator was 0.69 eV off for electrons, against 0.64, and 0.87 for holes, against 0.92. Without silica, both were about twice as far off as predicting no change. Against internal photoemission, the conduction edges of insulators other than silica lay 0.5 eV too low on silicon, on average, and 0.5 eV too high on germanium. Barriers for holes were 0.7 eV too high on average, and Al₂O₃'s and HfO₂'s on silicon 0.9 to 2.3 eV too high. Nine of the alloy channels weren't compared, SiGe among them. The channel's gap, which the barrier for electrons subtracts, is unchecked, as are the density, the permittivity and the bonds.", "properties": {}}, "caveats": ["The potential feels no long-range field, and it sets where the ions near the interface end up, and so the interface's dipole. Melting eight pairs again in r²SCAN moved their mean barriers by up to 0.7 eV, and the standard errors leave that out.", "A stack has a gap if r²SCAN gives it over 0.3 eV at its one k-point. The others are averaged in, and the mean is unsound if they are the majority.", "By our own rule, a cell is partly crystallised if its cations' strongest Bragg peak is over half a perfect crystal's. Glassy ones have 0.15 to 0.4 of it, and some lie between.", "The hybrid's gaps of these glasses can miss those of real films by about 2 eV either way. Silica's is 9.9 eV against a measured 8.9 (Afanas'ev and Stesmans, 2000)."], "this_stack": {"electron_barrier_ev": 0.345, "hole_barrier_ev": 2.665, "r2scan_gap_at_one_k_point_ev": 0.163}, "mean_of_all_stacks": {"electron_barrier_ev": 0.213, "hole_barrier_ev": 2.801, "percent_with_a_gap": 60.0}, "partly_crystallised": false, "strongest_bragg_peak_of_the_cations": 0.158, "mean_atom_of_the_channel_faces": {"bonds_to_insulator_anions": 2.0, "bonds_to_insulator_cations": 0.188, "bonds_along_the_face": 0.0, "share_with_under_four_bonds": 0.062}, "largest_force_left_ev_angstrom": 1.162, "quench_ps": 14.7, "structure_from_learned_potential": {"lattice_angstrom": [[11.361, 0.0, 0.0], [0.0, 11.361, 0.0], [0.0, 0.0, 33.226]], "sites_fractional": [["Ge", 0.969, 0.9944, 0.4334], ["Ge", 0.2857, 0.2442, 0.4472], ["Ge", 0.994, 0.4587, 0.4325], ["Ge", 0.2619, 0.7561, 0.4199], ["Ge", 0.475, 0.9519, 0.431], ["Ge", 0.7609, 0.2664, 0.4296], ["Ge", 0.4827, 0.4802, 0.422], ["Ge", 0.768, 0.7651, 0.4332], ["Ge", 0.1395, 0.3528, 0.3883], ["Ge", 0.3706, 0.1153, 0.3921], ["Ge", 0.1154, 0.8828, 0.3879], ["Ge", 0.3765, 0.623, 0.3793], ["Ge", 0.6262, 0.3687, 0.3835], ["Ge", 0.8686, 0.1267, 0.386], ["Ge", 0.6253, 0.8661, 0.3862], ["Ge", 0.8829, 0.6142, 0.3914], ["Ge", 0.0003, 0.2496, 0.3435], ["Ge", 0.2451, 0.0011, 0.3445], ["Ge", 0.9974, 0.748, 0.3451], ["Ge", 0.2427, 0.4929, 0.3425], ["Ge", 0.4951, 0.2416, 0.3444], ["Ge", 0.7469, 0.9983, 0.3436], ["Ge", 0.5041, 0.7488, 0.3408], ["Ge", 0.7511, 0.5028, 0.344], ["Ge", 0.125, 0.125, 0.2992], ["Ge", 0.375, 0.375, 0.2992], ["Ge", 0.125, 0.625, 0.2992], ["Ge", 0.375, 0.875, 0.2992], ["Ge", 0.625, 0.125, 0.2992], ["Ge", 0.875, 0.375, 0.2992], ["Ge", 0.625, 0.625, 0.2992], ["Ge", 0.875, 0.875, 0.2992], ["Ge", 0.0, 0.0, 0.2564], ["Ge", 0.25, 0.25, 0.2564], ["Ge", 0.0, 0.5, 0.2564], ["Ge", 0.25, 0.75, 0.2564], ["Ge", 0.5, 0.0, 0.2564], ["Ge", 0.75, 0.25, 0.2564], ["Ge", 0.5, 0.5, 0.2564], ["Ge", 0.75, 0.75, 0.2564], ["Ge", 0.125, 0.375, 0.2137], ["Ge", 0.375, 0.125, 0.2137], ["Ge", 0.125, 0.875, 0.2137], ["Ge", 0.375, 0.625, 0.2137], ["Ge", 0.625, 0.375, 0.2137], ["Ge", 0.875, 0.125, 0.2137], ["Ge", 0.625, 0.875, 0.2137], ["Ge", 0.875, 0.625, 0.2137], ["Ge", 0.0, 0.25, 0.171], ["Ge", 0.25, 0.0, 0.171], ["Ge", 0.0, 0.75, 0.171], ["Ge", 0.25, 0.5, 0.171], ["Ge", 0.5, 0.25, 0.171], ["Ge", 0.75, 0.0, 0.171], ["Ge", 0.5, 0.75, 0.171], ["Ge", 0.75, 0.5, 0.171], ["Ge", 0.125, 0.125, 0.1282], ["Ge", 0.375, 0.375, 0.1282], ["Ge", 0.125, 0.625, 0.1282], ["Ge", 0.375, 0.875, 0.1282], ["Ge", 0.625, 0.125, 0.1282], ["Ge", 0.875, 0.375, 0.1282], ["Ge", 0.625, 0.625, 0.1282], ["Ge", 0.875, 0.875, 0.1282], ["Ge", 0.9957, 0.0076, 0.0856], ["Ge", 0.2561, 0.2507, 0.0823], ["Ge", 0.0032, 0.4998, 0.0852], ["Ge", 0.251, 0.75, 0.0856], ["Ge", 0.4969, 0.0006, 0.0842], ["Ge", 0.7479, 0.2591, 0.0865], ["Ge", 0.5083, 0.4911, 0.0851], ["Ge", 0.7563, 0.7469, 0.0828], ["Ge", 0.1421, 0.3963, 0.0418], ["Ge", 0.3904, 0.1349, 0.0373], ["Ge", 0.1262, 0.886, 0.0461], ["Ge", 0.3864, 0.6214, 0.0468], ["Ge", 0.6224, 0.3633, 0.0387], ["Ge", 0.8842, 0.1513, 0.0448], ["Ge", 0.622, 0.8709, 0.0429], ["Ge", 0.8921, 0.6261, 0.0396], ["Ge", 0.0378, 0.2563, 0.9988], ["Ge", 0.2698, 0.9827, 0.0021], ["Ge", 0.0441, 0.742, 0.9997], ["Ge", 0.255, 0.5401, 0.9963], ["Ge", 0.5335, 0.227, 0.9825], ["Ge", 0.7376, 0.0282, 0.0127], ["Ge", 0.4772, 0.7581, 0.9994], ["Ge", 0.7482, 0.5078, 0.0011], ["Ga", 0.3316, 0.482, 0.7107], ["Ga", 0.6264, 0.5476, 0.5219], ["O", 0.8647, 0.8802, 0.4495], ["O", 0.019, 0.8544, 0.697], ["Ga", 0.408, 0.8972, 0.7391], ["O", 0.6579, 0.0572, 0.8366], ["Ga", 0.9132, 0.0892, 0.7835], ["N", 0.7903, 0.4492, 0.7731], ["N", 0.8867, 0.2066, 0.633], ["O", 0.0054, 0.5896, 0.6601], ["O", 0.9212, 0.0869, 0.7188], ["Ga", 0.6313, 0.827, 0.7389], ["Ga", 0.9527, 0.9248, 0.5183], ["Ga", 0.8297, 0.4793, 0.8272], ["O", 0.1152, 0.5721, 0.8269], ["O", 0.2504, 0.1378, 0.8948], ["O", 0.8737, 0.3626, 0.4469], ["O", 0.1502, 0.2569, 0.4732], ["Ga", 0.0532, 0.1839, 0.5088], ["O", 0.1389, 0.1386, 0.9858], ["O", 0.9295, 0.4034, 0.8616], ["O", 0.1732, 0.9509, 0.8437], ["N", 0.5572, 0.2685, 0.7948], ["N", 0.5494, 0.9594, 0.7697], ["Ga", 0.2716, 0.797, 0.6204], ["N", 0.5014, 0.6565, 0.5346], ["N", 0.5884, 0.2861, 0.6319], ["N", 0.5517, 0.8928, 0.5577], ["Ga", 0.1611, 0.9273, 0.7871], ["O", 0.4157, 0.5022, 0.7643], ["N", 0.7301, 0.5789, 0.69], ["Ga", 0.1514, 0.2172, 0.7709], ["O", 0.7843, 0.971, 0.9085], ["Ga", 0.4082, 0.4758, 0.9118], ["N", 0.2894, 0.9528, 0.5925], ["O", 0.4347, 0.1403, 0.5817], ["Ga", 0.6056, 0.3684, 0.8734], ["O", 0.3627, 0.4281, 0.5903], ["Ga", 0.2934, 0.2063, 0.6935], ["O", 0.1631, 0.7286, 0.895], ["Ga", 0.5624, 0.6419, 0.6857], ["O", 0.8248, 0.222, 0.7765], ["O", 0.357, 0.3932, 0.4388], ["Ga", 0.1249, 0.0046, 0.593], ["Ga", 0.4224, 0.3358, 0.772], ["O", 0.7215, 0.2614, 0.8865], ["Ga", 0.4263, 0.6584, 0.7784], ["O", 0.0905, 0.1428, 0.5645], ["O", 0.4175, 0.7203, 0.9514], ["Ga", 0.6972, 0.9413, 0.8009], ["O", 0.1921, 0.3644, 0.873], ["Ga", 0.7233, 0.1882, 0.622], ["O", 0.9715, 0.5696, 0.5649], ["O", 0.7237, 0.8193, 0.8368], ["O", 0.3771, 0.6905, 0.6003], ["O", 0.0473, 0.8973, 0.5624], ["O", 0.6977, 0.728, 0.4851], ["Ga", 0.9109, 0.7946, 0.8114], ["O", 0.7576, 0.4443, 0.5227], ["N", 0.0352, 0.3006, 0.9421], ["Ga", 0.1533, 0.423, 0.9249], ["Ga", 0.1771, 0.5639, 0.4938], ["Ga", 0.0059, 0.7529, 0.6547], ["Ga", 0.3499, 0.5861, 0.5562], ["O", 0.8169, 0.4728, 0.6239], ["O", 0.0768, 0.0754, 0.7866], ["N", 0.2935, 0.4518, 0.9516], ["O", 0.9094, 0.0879, 0.844], ["O", 0.9531, 0.8327, 0.8661], ["Ga", 0.4208, 0.989, 0.5611], ["Ga", 0.117, 0.6412, 0.7739], ["O", 0.8279, 0.6821, 0.9098], ["Ga", 0.2355, 0.661, 0.8509], ["O", 0.4384, 0.3456, 0.8754], ["O", 0.2122, 0.4554, 0.6709], ["Ga", 0.2361, 0.3864, 0.6223], ["O", 0.9943, 0.8013, 0.9508], ["O", 0.7167, 0.6523, 0.5669], ["Ga", 0.9154, 0.9452, 0.943], ["Ga", 0.0682, 0.4976, 0.7024], ["Ga", 0.7547, 0.8183, 0.8908], ["O", 0.3713, 0.8393, 0.4472], ["O", 0.9451, 0.2942, 0.5363], ["O", 0.0231, 0.0348, 0.9154], ["O", 0.7067, 0.1663, 0.5624], ["O", 0.5229, 0.6957, 0.8225], ["Ga", 0.6844, 0.5961, 0.9263], ["Ga", 0.8104, 0.5917, 0.7407], ["O", 0.7402, 0.8826, 0.7006], ["O", 0.187, 0.6638, 0.4518], ["Ga", 0.311, 0.9943, 0.8714], ["O", 0.8565, 0.6423, 0.8227], ["N", 0.1775, 0.6742, 0.98], ["Ga", 0.7197, 0.8647, 0.6454], ["O", 0.6578, 0.6218, 0.9813], ["O", 0.2004, 0.6577, 0.54], ["O", 0.1442, 0.2019, 0.7144], ["O", 0.3696, 0.6024, 0.8772], ["Ga", 0.0829, 0.4116, 0.8349], ["N", 0.8524, 0.9276, 0.778], ["N", 0.3966, 0.3162, 0.7152], ["O", 0.3824, 0.8763, 0.0152], ["O", 0.2805, 0.2374, 0.6373], ["Ga", 0.6893, 0.3126, 0.7649], ["O", 0.403, 0.0979, 0.8417], ["Ga", 0.926, 0.4568, 0.5232], ["Ga", 0.9165, 0.4081, 0.9184], ["Ga", 0.7976, 0.7472, 0.5329], ["O", 0.2921, 0.2648, 0.799], ["O", 0.5707, 0.4777, 0.9167], ["Ga", 0.5451, 0.8034, 0.5054], ["O", 0.2412, 0.9379, 0.9514], ["O", 0.0621, 0.7933, 0.7876], ["O", 0.7157, 0.7082, 0.7657], ["O", 0.1208, 0.0347, 0.6478], ["O", 0.9513, 0.7543, 0.5167], ["N", 0.6131, 0.7322, 0.6377], ["Ga", 0.6955, 0.2869, 0.5235], ["Ga", 0.9771, 0.5013, 0.6146], ["O", 0.271, 0.8177, 0.6735], ["O", 0.5437, 0.9466, 0.4789], ["O", 0.6512, 0.1164, 0.9797], ["N", 0.9479, 0.3667, 0.7009], ["Ga", 0.7947, 0.4198, 0.6792], ["O", 0.7934, 0.4619, 0.9491], ["Ga", 0.4832, 0.3051, 0.5892], ["N", 0.4875, 0.7437, 0.7291], ["O", 0.9765, 0.5961, 0.743], ["Ga", 0.3353, 0.0877, 0.6257], ["O", 0.5432, 0.4834, 0.4731], ["O", 0.6959, 0.2175, 0.4746], ["O", 0.4708, 0.5104, 0.6789], ["Ga", 0.7559, 0.6294, 0.6312], ["Ga", 0.6831, 0.6627, 0.8203], ["O", 0.0293, 0.5339, 0.9193], ["Ga", 0.4732, 0.7322, 0.8766], ["Ga", 0.0612, 0.7214, 0.5594], ["Ga", 0.1271, 0.1512, 0.9303], ["O", 0.2826, 0.7115, 0.7996], ["N", 0.0599, 0.3423, 0.7865], ["Ga", 0.5271, 0.1069, 0.805], ["N", 0.0295, 0.5006, 0.4833], ["O", 0.3103, 0.4821, 0.5136], ["O", 0.3709, 0.853, 0.8855], ["N", 0.9974, 0.0452, 0.4845], ["O", 0.8545, 0.7689, 0.6312], ["O", 0.3854, 0.224, 0.4885], ["Ga", 0.4264, 0.3776, 0.4978], ["O", 0.798, 0.9126, 0.5397], ["N", 0.2594, 0.9568, 0.7447], ["Ga", 0.6837, 0.0012, 0.564], ["O", 0.8575, 0.9483, 0.9922], ["O", 0.6788, 0.3272, 0.7078], ["O", 0.1148, 0.744, 0.613], ["Ga", 0.0229, 0.9829, 0.8626], ["O", 0.0782, 0.3764, 0.6059], ["Ga", 0.5375, 0.7342, 0.5868], ["Ga", 0.5333, 0.3473, 0.6809], ["Ga", 0.7684, 0.1141, 0.8721], ["Ga", 0.9235, 0.353, 0.7581], ["Ga", 0.8913, 0.9282, 0.7203], ["Ga", 0.9993, 0.6957, 0.9057], ["Ga", 0.9752, 0.2004, 0.6834], ["Ga", 0.983, 0.2449, 0.5899], ["O", 0.5464, 0.3609, 0.5396], ["Ga", 0.3187, 0.2475, 0.856], ["O", 0.1956, 0.5573, 0.7345], ["O", 0.7012, 0.0085, 0.6205], ["O", 0.6145, 0.7338, 0.9026], ["O", 0.354, 0.0572, 0.6795], ["Ga", 0.1942, 0.9497, 0.6906], ["O", 0.6813, 0.5072, 0.849], ["Ga", 0.2629, 0.777, 0.9394]]}, "structure_after_r2scan": {"lattice_angstrom": [[11.361, 0.0, 0.0], [0.0, 11.361, 0.0], [0.0, 0.0, 33.226]], "sites_fractional": [["Ge", 0.9703, 0.9904, 0.4322], ["Ge", 0.2924, 0.2368, 0.4481], ["Ge", 0.9886, 0.4603, 0.4333], ["Ge", 0.2557, 0.7522, 0.4197], ["Ge", 0.4714, 0.9471, 0.4316], ["Ge", 0.7583, 0.2655, 0.429], ["Ge", 0.4817, 0.4772, 0.4235], ["Ge", 0.7634, 0.7666, 0.4336], ["Ge", 0.1299, 0.3628, 0.3866], ["Ge", 0.3713, 0.114, 0.3911], ["Ge", 0.1133, 0.8798, 0.3874], ["Ge", 0.3755, 0.6212, 0.3808], ["Ge", 0.6244, 0.3696, 0.3837], ["Ge", 0.8676, 0.125, 0.3866], ["Ge", 0.6236, 0.8667, 0.3858], ["Ge", 0.8787, 0.6156, 0.3911], ["Ge", 0.9995, 0.2477, 0.3435], ["Ge", 0.244, 0.9988, 0.3442], ["Ge", 0.9958, 0.7467, 0.3446], ["Ge", 0.2443, 0.4924, 0.3422], ["Ge", 0.4957, 0.2423, 0.344], ["Ge", 0.747, 0.998, 0.3433], ["Ge", 0.5024, 0.7466, 0.3411], ["Ge", 0.7505, 0.5018, 0.3438], ["Ge", 0.125, 0.125, 0.2992], ["Ge", 0.375, 0.375, 0.2992], ["Ge", 0.125, 0.625, 0.2992], ["Ge", 0.375, 0.875, 0.2992], ["Ge", 0.625, 0.125, 0.2992], ["Ge", 0.875, 0.375, 0.2992], ["Ge", 0.625, 0.625, 0.2992], ["Ge", 0.875, 0.875, 0.2992], ["Ge", 0.0, 0.0, 0.2564], ["Ge", 0.25, 0.25, 0.2564], ["Ge", 0.0, 0.5, 0.2564], ["Ge", 0.25, 0.75, 0.2564], ["Ge", 0.5, 0.0, 0.2564], ["Ge", 0.75, 0.25, 0.2564], ["Ge", 0.5, 0.5, 0.2564], ["Ge", 0.75, 0.75, 0.2564], ["Ge", 0.125, 0.375, 0.2137], ["Ge", 0.375, 0.125, 0.2137], ["Ge", 0.125, 0.875, 0.2137], ["Ge", 0.375, 0.625, 0.2137], ["Ge", 0.625, 0.375, 0.2137], ["Ge", 0.875, 0.125, 0.2137], ["Ge", 0.625, 0.875, 0.2137], ["Ge", 0.875, 0.625, 0.2137], ["Ge", 0.0, 0.25, 0.171], ["Ge", 0.25, 0.0, 0.171], ["Ge", 0.0, 0.75, 0.171], ["Ge", 0.25, 0.5, 0.171], ["Ge", 0.5, 0.25, 0.171], ["Ge", 0.75, 0.0, 0.171], ["Ge", 0.5, 0.75, 0.171], ["Ge", 0.75, 0.5, 0.171], ["Ge", 0.125, 0.125, 0.1282], ["Ge", 0.375, 0.375, 0.1282], ["Ge", 0.125, 0.625, 0.1282], ["Ge", 0.375, 0.875, 0.1282], ["Ge", 0.625, 0.125, 0.1282], ["Ge", 0.875, 0.375, 0.1282], ["Ge", 0.625, 0.625, 0.1282], ["Ge", 0.875, 0.875, 0.1282], ["Ge", 0.9951, 0.0085, 0.0858], ["Ge", 0.2556, 0.2512, 0.0823], ["Ge", 0.0016, 0.5005, 0.0854], ["Ge", 0.2507, 0.7499, 0.0856], ["Ge", 0.4967, 0.9994, 0.0843], ["Ge", 0.7472, 0.2605, 0.0863], ["Ge", 0.5079, 0.4915, 0.0852], ["Ge", 0.7555, 0.7473, 0.0832], ["Ge", 0.1404, 0.3973, 0.0416], ["Ge", 0.3909, 0.1367, 0.0376], ["Ge", 0.125, 0.8867, 0.0459], ["Ge", 0.3856, 0.6213, 0.0461], ["Ge", 0.6176, 0.3614, 0.038], ["Ge", 0.8821, 0.1512, 0.0446], ["Ge", 0.6217, 0.8705, 0.0426], ["Ge", 0.8896, 0.6264, 0.0392], ["Ge", 0.0342, 0.2587, 0.9991], ["Ge", 0.2703, 0.9828, 0.0029], ["Ge", 0.0426, 0.742, 0.0009], ["Ge", 0.2526, 0.5398, 0.9968], ["Ge", 0.5325, 0.224, 0.9825], ["Ge", 0.7357, 0.0286, 0.0134], ["Ge", 0.4771, 0.7569, 0.9989], ["Ge", 0.7435, 0.5096, 0.0012], ["Ga", 0.3331, 0.4829, 0.7121], ["Ga", 0.6203, 0.5337, 0.5278], ["O", 0.8656, 0.8769, 0.4494], ["O", 0.0033, 0.8577, 0.6941], ["Ga", 0.3723, 0.8963, 0.7159], ["O", 0.6619, 0.0678, 0.8409], ["Ga", 0.9183, 0.097, 0.7901], ["N", 0.7928, 0.4516, 0.7723], ["N", 0.8785, 0.203, 0.629], ["O", 0.0054, 0.5853, 0.6593], ["O", 0.9363, 0.0842, 0.7128], ["Ga", 0.6112, 0.8488, 0.7417], ["Ga", 0.9488, 0.9146, 0.5158], ["Ga", 0.8266, 0.4887, 0.8266], ["O", 0.1122, 0.58, 0.8271], ["O", 0.2468, 0.1426, 0.8947], ["O", 0.8699, 0.363, 0.4462], ["O", 0.1518, 0.2463, 0.4705], ["Ga", 0.0551, 0.1768, 0.5073], ["O", 0.1372, 0.1428, 0.9866], ["O", 0.9271, 0.4123, 0.8605], ["O", 0.1731, 0.956, 0.8438], ["N", 0.5632, 0.2783, 0.7986], ["N", 0.5683, 0.9791, 0.772], ["Ga", 0.2659, 0.7953, 0.6213], ["N", 0.4982, 0.6502, 0.5376], ["N", 0.5847, 0.2866, 0.632], ["N", 0.5487, 0.8883, 0.5584], ["Ga", 0.1587, 0.9349, 0.7875], ["O", 0.4174, 0.5148, 0.7643], ["N", 0.7303, 0.5872, 0.6909], ["Ga", 0.1578, 0.2269, 0.7718], ["O", 0.7871, 0.9748, 0.9094], ["Ga", 0.4075, 0.4816, 0.9119], ["N", 0.2908, 0.9439, 0.5921], ["O", 0.4226, 0.1383, 0.5832], ["Ga", 0.605, 0.3753, 0.8717], ["O", 0.3537, 0.4208, 0.5919], ["Ga", 0.3152, 0.1948, 0.6995], ["O", 0.1619, 0.7315, 0.8959], ["Ga", 0.5628, 0.6466, 0.6877], ["O", 0.8296, 0.2203, 0.7725], ["O", 0.3553, 0.3877, 0.439], ["Ga", 0.1279, 0.9951, 0.5893], ["Ga", 0.4293, 0.3483, 0.7752], ["O", 0.7272, 0.2749, 0.8872], ["Ga", 0.42, 0.6749, 0.7777], ["O", 0.0932, 0.1357, 0.5631], ["O", 0.4164, 0.721, 0.9501], ["Ga", 0.7044, 0.9557, 0.8036], ["O", 0.1896, 0.3692, 0.8727], ["Ga", 0.7146, 0.1872, 0.6203], ["O", 0.9731, 0.5592, 0.5663], ["O", 0.7291, 0.8256, 0.8367], ["O", 0.3698, 0.6854, 0.6031], ["O", 0.0467, 0.8896, 0.5597], ["O", 0.6937, 0.7316, 0.4847], ["Ga", 0.9111, 0.802, 0.8121], ["O", 0.7559, 0.4339, 0.5239], ["N", 0.0319, 0.3031, 0.9419], ["Ga", 0.1508, 0.4252, 0.9251], ["Ga", 0.1742, 0.5613, 0.4949], ["Ga", 0.9941, 0.7464, 0.6542], ["Ga", 0.3443, 0.5788, 0.5586], ["O", 0.8124, 0.4712, 0.6257], ["O", 0.0797, 0.0869, 0.7881], ["N", 0.2921, 0.4545, 0.9511], ["O", 0.9123, 0.0942, 0.8478], ["O", 0.9555, 0.8347, 0.866], ["Ga", 0.4213, 0.9906, 0.5618], ["Ga", 0.1168, 0.6488, 0.7743], ["O", 0.8274, 0.6837, 0.9075], ["Ga", 0.2338, 0.6678, 0.8514], ["O", 0.438, 0.3517, 0.8754], ["O", 0.2122, 0.4541, 0.6728], ["Ga", 0.2337, 0.3731, 0.6267], ["O", 0.9927, 0.8006, 0.9517], ["O", 0.7187, 0.6398, 0.5667], ["Ga", 0.9153, 0.9454, 0.9451], ["Ga", 0.0691, 0.5012, 0.7037], ["Ga", 0.7541, 0.8234, 0.8912], ["O", 0.3636, 0.839, 0.4459], ["O", 0.9497, 0.2875, 0.5351], ["O", 0.0234, 0.0354, 0.9179], ["O", 0.6982, 0.1598, 0.5612], ["O", 0.5165, 0.7101, 0.8219], ["Ga", 0.6843, 0.6011, 0.9264], ["Ga", 0.8077, 0.6026, 0.7436], ["O", 0.7314, 0.8888, 0.7015], ["O", 0.1829, 0.6628, 0.4533], ["Ga", 0.3112, 0.0005, 0.8719], ["O", 0.8515, 0.6492, 0.8154], ["N", 0.1756, 0.6747, 0.9805], ["Ga", 0.7142, 0.8642, 0.6469], ["O", 0.654, 0.6249, 0.9811], ["O", 0.1971, 0.6528, 0.5417], ["O", 0.1656, 0.2046, 0.7173], ["O", 0.3685, 0.6064, 0.8761], ["Ga", 0.0809, 0.4194, 0.8351], ["N", 0.8581, 0.9395, 0.7796], ["N", 0.407, 0.3195, 0.7182], ["O", 0.3845, 0.8772, 0.0127], ["O", 0.2971, 0.2316, 0.6429], ["Ga", 0.6922, 0.315, 0.766], ["O", 0.4023, 0.1046, 0.842], ["Ga", 0.9238, 0.4499, 0.5238], ["Ga", 0.9124, 0.4094, 0.9178], ["Ga", 0.7921, 0.74, 0.5327], ["O", 0.2966, 0.2768, 0.8002], ["O", 0.5704, 0.4857, 0.9147], ["Ga", 0.5426, 0.7975, 0.507], ["O", 0.2403, 0.9403, 0.9517], ["O", 0.0584, 0.8009, 0.7859], ["O", 0.696, 0.7147, 0.7635], ["O", 0.1375, 0.0364, 0.6444], ["O", 0.946, 0.7436, 0.5168], ["N", 0.6094, 0.7318, 0.6377], ["Ga", 0.6884, 0.2807, 0.523], ["Ga", 0.9734, 0.4896, 0.6159], ["O", 0.2643, 0.8334, 0.6742], ["O", 0.5339, 0.9407, 0.4803], ["O", 0.6498, 0.1133, 0.979], ["N", 0.9457, 0.3695, 0.7003], ["Ga", 0.7914, 0.4301, 0.6822], ["O", 0.7915, 0.4677, 0.949], ["Ga", 0.4728, 0.2983, 0.5912], ["N", 0.4757, 0.7592, 0.7259], ["O", 0.9759, 0.6029, 0.7414], ["Ga", 0.3201, 0.0739, 0.6302], ["O", 0.5401, 0.4794, 0.4748], ["O", 0.6917, 0.215, 0.4737], ["O", 0.4722, 0.5137, 0.6796], ["Ga", 0.7504, 0.6283, 0.6307], ["Ga", 0.6757, 0.6742, 0.8189], ["O", 0.0266, 0.5352, 0.9191], ["Ga", 0.4704, 0.7376, 0.878], ["Ga", 0.0567, 0.7146, 0.5601], ["Ga", 0.1261, 0.1544, 0.9314], ["O", 0.2754, 0.7193, 0.7991], ["N", 0.063, 0.3519, 0.7857], ["Ga", 0.5315, 0.1124, 0.8073], ["N", 0.0283, 0.4948, 0.4841], ["O", 0.3067, 0.4786, 0.5145], ["O", 0.3682, 0.8582, 0.8846], ["N", 0.0001, 0.0372, 0.4838], ["O", 0.8476, 0.7677, 0.6301], ["O", 0.3877, 0.2202, 0.4904], ["Ga", 0.4234, 0.3759, 0.4989], ["O", 0.7966, 0.9056, 0.5398], ["N", 0.24, 0.9584, 0.7408], ["Ga", 0.6828, 0.9938, 0.5644], ["O", 0.8475, 0.9385, 0.9924], ["O", 0.6808, 0.3292, 0.7082], ["O", 0.109, 0.7471, 0.6144], ["Ga", 0.0251, 0.9837, 0.8655], ["O", 0.0761, 0.3634, 0.609], ["Ga", 0.526, 0.7349, 0.5888], ["Ga", 0.5357, 0.3502, 0.6817], ["Ga", 0.7697, 0.1223, 0.8767], ["Ga", 0.9256, 0.3557, 0.7581], ["Ga", 0.8782, 0.9378, 0.7221], ["Ga", 0.9991, 0.6963, 0.907], ["Ga", 0.9503, 0.2094, 0.6804], ["Ga", 0.9836, 0.2362, 0.5882], ["O", 0.5429, 0.3612, 0.5416], ["Ga", 0.3179, 0.2538, 0.8571], ["O", 0.1966, 0.5662, 0.7343], ["O", 0.6978, 0.0062, 0.6205], ["O", 0.6144, 0.7394, 0.902], ["O", 0.3857, 0.0479, 0.6815], ["Ga", 0.147, 0.9479, 0.693], ["O", 0.677, 0.5165, 0.8461], ["Ga", 0.2603, 0.7788, 0.941]]}, "definitions": "The barrier for holes is the channel's valence edge less the insulator's, and that for electrons is the insulator's conduction edge less the channel's. By our own rule, the glass's valence edge passes over one filled level for every 20 anions, which in oxides usually puts it 0.2 to 0.7 eV under the highest, and with nitrogen can put it further. Its conduction edge passes over up to as many empty levels that are spread over fewer than ten atoms.", "run_times": ["r²SCAN and HSE06 on the channel's crystal in our DFT code (8 atoms): 44 s on 16 vCPUs (Intel Xeon).", "melt, quench and vibrations of the glass with PET-MAD, 6 runs (130 atoms): 6,587 to 6,992 s each on 4 vCPUs (AMD EPYC).", "r²SCAN relaxation of the glass in our DFT code, 6 runs (130 atoms): 190 to 612 s each on 16 vCPUs (AMD EPYC, Intel Xeon).", "levels of the glass in our DFT code, once with HSE06 and twice with dielectric-dependent PBE0, 6 runs (130 atoms): 542 to 1,882 s each on 16 vCPUs (AMD EPYC, Intel Xeon).", "melt and quench of the insulator on the channel with PET-MAD, 10 runs (261 atoms): 1,251 to 1,640 s each on 16 vCPUs (AMD EPYC).", "r²SCAN relaxation of the stack in our DFT code, 10 runs (261 atoms): 333 to 1,346 s each on 16 vCPUs (AMD EPYC, Intel Xeon)."]}